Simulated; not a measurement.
{"material": "amorphous SiO₂/largely crystalline HfO₂ with an oxide layer of 75% Sc and 25% Y", "family": "dipole layers between amorphous silica and largely crystalline hafnia", "design": {"dopant": "Y", "codopant": "Sc", "share": 75}, "added_cations_1e14_per_cm2": {"Sc": 5.44, "Y": 1.81}, "method": "Learned potentials made this structure. NEP89 quenched the two films, and PET-MAD relaxed them, and then, with every mass set to 25 u, melted the middle of the stack at 5000 K, held it at 3200 K for 4.5 ps, cooled it to 1400 K in 9 ps and then to 100 K, and relaxed it. r²SCAN at 500 eV (PAW, Γ point, dipole correction) then relaxed it for up to 12 steps, towards 0.12 eV/Å. Atoms tagged 0 stayed where the potentials put them, and those tagged 2 moved as one body. The undoped stacks' and crystalline oxides' values were calculated beforehand in the DFT code, with the same PAW files. A threshold shift is the vacuum step of a blank, which is the same stack with a layer of HfO₂, less this stack's.", "check_against_measurements": "This method missed its check: for six elements, differences between mean shifts were 0.32 V off, where 0.25 was allowed and predicting no change gives 0.44. That supports a large change's direction, and not its size. The other quantities are unchecked. Measured with Sc alone, in other stacks: −0.05 V for a whole film of its oxide, with fixed charge taken out (Adachi et al., ECS Transactions 11(4), 157, 2007). Measured with Y alone, in other stacks: −0.14 V for 0.1 nm of its oxide, and −0.22 V for 0.7 nm (Zheng et al., IEEE Transactions on Electron Devices, 2022).", "limits": "There is no silicon channel, gate metal or fixed charge, and the layer was put at the interface by hand. The potentials have no explicit long-range electrostatics. PET-MAD's energies favour large dipoles more than r²SCAN's do, so it probably exaggerates differences between layers. The slab's free faces can set its gap. The melt's height is fixed by an assumed volume for each oxide, which the added thickness mostly repeats.", "note": "This is one small glass. Its step scatters from glass to glass by 0.6 to 1.2 V, depending on the layer, so only the mean of many is a prediction. A state's shares are as the DFT code divides it among the atoms, and another division would give other shares.", "zero_of_the_shifts": "The blank only adds HfO₂ to HfO₂, which should shift nothing, yet its vacuum step lies 0.26 ± 0.05 V from that of the stack with no layer, for an unknown cause. So the zero of these shifts is unsure by about that much, and those from the blank were mostly more negative than the measured ones. This layer's mean shift is negative from the blank and positive from the stack with no layer, so the calculation doesn't show which way it moves a threshold.", "threshold_shift_of_all_cells_V": {"mean": -0.136, "standard_error": 0.066, "cells": 128, "mean_from_the_stack_with_no_layer": 0.129}, "r2SCAN": {"vacuum_step_hafnia_less_silica_eV": -1.362, "slab_gap_eV": 3.977, "highest_filled_state_shares": {"O": 0.93, "Si": 0.0, "Hf": 0.04, "Y": 0.0, "Sc": 0.02}, "lowest_empty_state_shares": {"O": 0.39, "Si": 0.0, "Hf": 0.61, "Y": 0.0, "Sc": 0.0}, "threshold_shift_V": -0.021, "largest_force_left_eV_per_angstrom": 0.061, "dopants": {"Sc": {"effective_coordination_number": 4.73, "oxygen_bond_angstrom": 2.082, "share_of_its_oxygens_on_Si": 0.36, "share_of_its_oxygens_on_Hf": 0.52}, "Y": {"effective_coordination_number": 5.11, "oxygen_bond_angstrom": 2.259, "share_of_its_oxygens_on_Si": 0.6, "share_of_its_oxygens_on_Hf": 0.3}}, "Si_O_Si_bridges": 41, "oxygens_on_one_Si": 14, "O_O_bonds": 0}, "structure_from_the_learned_potentials": {"cell_angstrom": [10.5, 10.5, 29.0], "elements": "O O O O O O O O Si O Si O O O Si O Si O O Si O Si O O Si Si Si O O O Si O O O Si O Si O O O Si O O O O O O O O Si Si Si Si O Si O O O O Si O O Si O Si O Si O O O Si Si Hf O O Hf Hf O O O O Hf O O O O O Hf O Hf O O O O Hf O O Hf O Hf O Hf O O O O O O Hf O O O O Hf Hf Hf O Hf O O Hf O O O Hf O Hf O O O Hf Hf O O Hf O Hf O O O Hf O Hf O O O Y O Sc O Y O O O O Sc O O Sc Sc O Sc Sc O", "tags": "00101010110110110010100000011110010101010110100010100010111100111010101121212222121221211112112121121212221122221211212211212212212211211112121111111111111111111111", "positions_angstrom": [[5.346, 7.885, 5.59], [6.791, 5.822, 5.991], [10.028, 9.7, 11.668], [0.037, 2.566, 6.806], [5.994, 6.501, 12.071], [3.437, 4.273, 8.225], [0.565, 4.184, 12.171], [1.665, 0.792, 5.838], [7.171, 10.326, 13.766], [7.899, 1.857, 10.439], [1.586, 2.216, 6.6], [7.319, 5.264, 10.009], [1.733, 9.879, 10.477], [2.336, 8.826, 7.336], [8.238, 0.566, 9.51], [1.672, 3.596, 9.832], [7.77, 0.373, 6.438], [4.191, 5.452, 5.966], [8.368, 3.67, 12.416], [1.474, 7.513, 7.813], [5.906, 3.0, 11.763], [8.383, 5.905, 6.26], [7.542, 0.557, 8.034], [5.347, 9.317, 7.786], [9.937, 8.491, 6.05], [5.214, 8.133, 8.901], [2.143, 9.734, 5.975], [9.692, 7.467, 16.544], [7.802, 9.779, 10.409], [7.823, 9.012, 12.965], [0.311, 0.214, 10.631], [5.153, 6.782, 7.986], [8.458, 3.424, 8.125], [3.595, 3.967, 12.432], [2.932, 2.97, 9.04], [3.952, 1.3, 12.536], [5.375, 6.476, 6.388], [8.472, 7.3, 11.253], [8.534, 5.994, 7.885], [4.571, 0.834, 16.182], [9.028, 3.075, 6.627], [7.345, 1.183, 12.94], [9.773, 4.4, 9.973], [8.937, 9.77, 6.139], [5.709, 9.661, 14.008], [9.098, 7.178, 5.513], [3.725, 9.862, 5.534], [1.899, 6.135, 7.033], [9.867, 0.339, 9.296], [8.52, 4.809, 8.995], [8.603, 8.928, 11.541], [2.922, 4.879, 6.794], [5.168, 9.394, 6.158], [10.449, 7.977, 7.504], [1.649, 7.484, 13.319], [0.84, 8.941, 5.271], [6.431, 7.794, 9.85], [0.38, 1.786, 11.101], [3.956, 8.484, 9.856], [0.377, 3.446, 10.756], [6.382, 10.398, 5.725], [2.355, 1.893, 7.986], [2.444, 8.39, 10.418], [3.976, 2.446, 10.132], [7.436, 2.484, 11.915], [8.192, 1.866, 5.93], [4.334, 2.627, 11.742], [2.261, 3.598, 6.002], [1.637, 7.396, 9.414], [8.988, 4.465, 5.775], [0.007, 4.101, 19.059], [7.012, 6.645, 10.806], [3.992, 2.446, 23.304], [7.112, 9.562, 18.022], [2.703, 4.199, 23.674], [6.122, 4.255, 17.962], [1.326, 4.198, 22.204], [0.204, 9.448, 21.908], [7.984, 5.941, 21.714], [7.978, 9.443, 21.713], [1.637, 0.815, 20.125], [3.988, 9.446, 23.305], [8.087, 6.25, 14.296], [5.457, 5.947, 21.906], [5.142, 7.696, 23.725], [4.005, 4.324, 19.838], [2.73, 9.446, 21.722], [5.54, 0.707, 18.098], [4.708, 5.933, 17.646], [0.507, 0.719, 18.535], [10.032, 2.687, 18.373], [7.948, 7.695, 23.666], [6.884, 0.651, 20.072], [8.082, 10.356, 15.112], [1.325, 7.699, 22.206], [6.694, 7.858, 16.177], [2.697, 0.696, 23.676], [0.528, 7.773, 18.148], [1.6, 7.531, 19.996], [3.994, 5.946, 23.302], [9.458, 0.714, 19.904], [6.577, 4.198, 22.199], [7.047, 2.186, 18.047], [10.389, 7.699, 23.729], [5.144, 4.197, 23.727], [2.7, 7.699, 23.677], [2.6, 7.565, 11.854], [10.222, 4.65, 14.789], [9.237, 9.446, 23.297], [2.734, 5.95, 21.721], [0.206, 2.448, 21.908], [5.453, 9.448, 21.909], [4.274, 7.557, 19.73], [9.239, 2.447, 23.298], [5.78, 7.696, 18.267], [3.257, 2.322, 16.385], [5.14, 0.698, 23.729], [8.2, 2.368, 19.645], [7.947, 0.699, 23.662], [10.387, 0.697, 23.726], [3.155, 2.535, 19.632], [1.652, 9.502, 18.149], [7.95, 4.2, 23.675], [6.933, 7.795, 20.047], [6.57, 0.698, 22.197], [7.981, 2.455, 21.714], [8.308, 9.533, 19.676], [0.209, 5.949, 21.913], [10.391, 4.196, 23.728], [9.471, 7.768, 19.563], [1.324, 0.698, 22.204], [9.238, 5.945, 23.3], [2.024, 2.046, 17.906], [2.238, 1.763, 14.798], [6.573, 7.698, 22.196], [3.13, 4.201, 15.75], [3.061, 6.048, 19.459], [1.47, 4.136, 19.786], [10.09, 5.462, 18.252], [2.732, 2.444, 21.722], [8.337, 8.966, 16.458], [5.454, 2.448, 21.908], [8.43, 6.026, 19.706], [6.918, 4.149, 19.889], [2.131, 6.573, 17.595], [4.606, 9.332, 18.023], [3.63, 10.484, 14.172], [4.192, 0.791, 19.6], [3.172, 9.389, 19.558], [4.59, 2.75, 17.956], [1.648, 3.821, 13.993], [7.253, 6.129, 18.171], [7.281, 4.307, 16.438], [2.364, 6.102, 13.965], [2.216, 8.766, 14.122], [8.827, 5.494, 16.007], [9.373, 4.175, 20.225], [4.827, 6.419, 14.5], [4.109, 5.892, 12.729], [9.448, 5.347, 13.04], [0.143, 7.111, 13.019], [3.408, 6.103, 15.969], [6.511, 7.401, 14.156], [9.663, 9.727, 17.884]]}, "structure_after_r2SCAN": {"cell_angstrom": [10.5, 10.5, 29.0], "elements": "O O O O O O O O Si O Si O O O Si O Si O O Si O Si O O Si Si Si O O O Si O O O Si O Si O O O Si O O O O O O O O Si Si Si Si O Si O O O O Si O O Si O Si O Si O O O Si Si Hf O O Hf Hf O O O O Hf O O O O O Hf O Hf O O O O Hf O O Hf O Hf O Hf O O O O O O Hf O O O O Hf Hf Hf O Hf O O Hf O O O Hf O Hf O O O Hf Hf O O Hf O Hf O O O Hf O Hf O O O Y O Sc O Y O O O O Sc O O Sc Sc O Sc Sc O", "tags": "00101010110110110010100000011110010101010110100010100010111100111010101121212222121221211112112121121212221122221211212211212212212211211112121111111111111111111111", "positions_angstrom": [[5.346, 7.885, 5.59], [6.791, 5.822, 5.991], [10.1, 9.7, 11.611], [0.037, 2.566, 6.806], [6.028, 6.555, 12.005], [3.437, 4.273, 8.225], [0.626, 4.206, 12.136], [1.665, 0.792, 5.838], [7.202, 10.372, 13.676], [7.934, 1.894, 10.373], [1.586, 2.216, 6.6], [7.316, 5.273, 9.994], [1.782, 9.924, 10.414], [2.336, 8.826, 7.336], [8.271, 0.584, 9.485], [1.649, 3.598, 9.784], [7.77, 0.373, 6.438], [4.191, 5.452, 5.966], [8.43, 3.673, 12.35], [1.474, 7.513, 7.813], [5.949, 3.069, 11.688], [8.383, 5.905, 6.26], [7.542, 0.557, 8.034], [5.347, 9.317, 7.786], [9.937, 8.491, 6.05], [5.214, 8.133, 8.901], [2.143, 9.734, 5.975], [9.87, 7.57, 16.39], [7.855, 9.805, 10.401], [7.917, 9.044, 12.938], [0.352, 0.24, 10.581], [5.153, 6.782, 7.986], [8.458, 3.424, 8.125], [3.646, 4.006, 12.395], [2.932, 2.97, 9.04], [4.041, 1.338, 12.521], [5.375, 6.476, 6.388], [8.517, 7.318, 11.195], [8.534, 5.994, 7.885], [4.769, 0.911, 16.017], [9.028, 3.075, 6.627], [7.344, 1.202, 12.819], [9.77, 4.424, 9.977], [8.937, 9.77, 6.139], [5.759, 9.665, 13.894], [9.098, 7.178, 5.513], [3.725, 9.862, 5.534], [1.899, 6.135, 7.033], [9.899, 0.365, 9.254], [8.52, 4.809, 8.995], [8.673, 8.939, 11.503], [2.922, 4.879, 6.794], [5.168, 9.394, 6.158], [10.449, 7.977, 7.504], [1.683, 7.519, 13.296], [0.84, 8.941, 5.271], [6.485, 7.83, 9.79], [0.394, 1.799, 11.089], [3.984, 8.485, 9.872], [0.381, 3.458, 10.74], [6.382, 10.398, 5.725], [2.355, 1.893, 7.986], [2.461, 8.423, 10.398], [3.972, 2.454, 10.13], [7.467, 2.522, 11.84], [8.192, 1.866, 5.93], [4.384, 2.668, 11.718], [2.261, 3.598, 6.002], [1.652, 7.413, 9.414], [8.988, 4.465, 5.775], [0.214, 4.209, 18.89], [7.05, 6.68, 10.753], [4.221, 2.556, 23.122], [7.326, 9.647, 17.864], [2.932, 4.309, 23.492], [6.288, 4.354, 17.806], [1.555, 4.308, 22.023], [0.433, 9.558, 21.726], [8.213, 6.051, 21.532], [8.207, 9.553, 21.531], [1.864, 0.926, 19.948], [4.217, 9.556, 23.123], [8.158, 6.296, 14.171], [5.686, 6.057, 21.725], [5.372, 7.806, 23.544], [4.229, 4.428, 19.662], [2.959, 9.556, 21.54], [5.761, 0.807, 17.916], [4.892, 6.038, 17.497], [0.727, 0.832, 18.364], [10.244, 2.8, 18.197], [8.177, 7.805, 23.484], [7.116, 0.757, 19.893], [8.107, 10.495, 15.015], [1.554, 7.809, 22.024], [6.9, 7.945, 16.042], [2.926, 0.806, 23.494], [0.727, 7.896, 17.978], [1.813, 7.646, 19.826], [4.223, 6.056, 23.12], [9.686, 0.822, 19.734], [6.806, 4.308, 22.018], [7.262, 2.296, 17.881], [10.618, 7.809, 23.548], [5.373, 4.307, 23.545], [2.929, 7.809, 23.496], [2.622, 7.635, 11.842], [10.289, 4.72, 14.731], [9.466, 9.556, 23.115], [2.963, 6.06, 21.539], [0.435, 2.558, 21.726], [5.682, 9.558, 21.728], [4.491, 7.665, 19.564], [9.468, 2.557, 23.116], [5.994, 7.79, 18.098], [3.463, 2.406, 16.224], [5.369, 0.807, 23.547], [8.423, 2.478, 19.468], [8.176, 0.809, 23.48], [10.616, 0.807, 23.544], [3.379, 2.634, 19.458], [1.869, 9.613, 17.982], [8.179, 4.31, 23.493], [7.16, 7.878, 19.862], [6.799, 0.808, 22.015], [8.21, 2.565, 21.532], [8.537, 9.646, 19.5], [0.438, 6.059, 21.731], [10.62, 4.306, 23.546], [9.687, 7.882, 19.388], [1.552, 0.808, 22.022], [9.467, 6.055, 23.118], [2.238, 2.147, 17.745], [2.328, 1.792, 14.746], [6.802, 7.808, 22.014], [3.263, 4.274, 15.617], [3.277, 6.158, 19.301], [1.684, 4.248, 19.598], [10.276, 5.565, 18.09], [2.961, 2.554, 21.54], [8.534, 9.083, 16.293], [5.683, 2.558, 21.727], [8.644, 6.129, 19.523], [7.15, 4.27, 19.713], [2.306, 6.675, 17.453], [4.825, 9.428, 17.852], [3.682, 10.494, 14.115], [4.422, 0.891, 19.426], [3.396, 9.497, 19.388], [4.796, 2.832, 17.791], [1.688, 3.857, 13.968], [7.495, 6.213, 17.959], [7.339, 4.388, 16.225], [2.42, 6.134, 13.897], [2.238, 8.778, 14.143], [8.886, 5.616, 15.916], [9.604, 4.28, 20.075], [4.891, 6.532, 14.394], [4.147, 5.943, 12.66], [9.51, 5.37, 12.971], [0.185, 7.149, 12.964], [3.53, 6.178, 15.854], [6.593, 7.468, 14.05], [9.874, 9.856, 17.689]]}, "run_times": ["melt and quench of 2 cells with the learned potential PET-MAD, 64 runs (164 atoms): 3,015 to 5,520 s each on 4 vCPUs (AMD EPYC, Intel Xeon).", "r²SCAN relaxation, 128 runs (164 atoms): 101 to 997 s each on 16 vCPUs (AMD EPYC, Intel Xeon).", "HSE06 single point, 4 runs (164 atoms): 421 to 898 s each on 16 vCPUs (AMD EPYC, Intel Xeon)."]}